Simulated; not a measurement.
{"series": "dissociative adsorption, as the face changes (reaction: C₃H₈(g) → CH(CH₃)₂* + H*; crystal: GaN; cover of the other sites: none)", "what_changes": "the face", "about": "These values are gathered from the members' own records, and the series may have further members that aren't given here. A pair of members is compared in the methods that have both. The methods disagree on it if two put it in opposite orders, each by more than any stated margin, and it's otherwise too close to tell if one is within that margin. Signs are counted likewise. A percentage is null where the mean size is within the margin. Agreement between methods doesn't show that they're right.", "quantities": [{"quantity": "the barrier from the lowest earlier minimum on the surface to the saddle, in eV", "methods_and_checks": ["Plane-wave PAW DFT on slabs in the DFT code, with no zero-point terms. A learned potential proposed the structures, r²SCAN+rVV10 converged them, and any other method is a single point on those. This sort of step missed our check against measurements. Against 3 measured activation energies of hydrides' and HCl's sticking on Si(001) and Ge(001), with zero-point terms added and the lowest of our mechanisms for each, r²SCAN+rVV10 was off by 0.33 eV on average (98% of their mean size), and too low in each. On the same structures the error was 0.26 eV (77%) in HSE06-D3(BJ), 0.21 eV (62%) in rev-vdW-DF2, 0.19 eV (57%) in RPBE. An apparent activation energy of sticking is only a rough measure of the saddle's energy from the gas. RPBE has no dispersion term, so can put a state that dispersion binds, as it does a large adsorbed molecule, far too high. The methods' agreement is therefore also counted without it."], "members": [{"member": "(000-1)-2×2 with metal adatoms, at an adatom and the nearest rest atom (bare Ga and bare N)", "r²SCAN+rVV10": 1.11, "HSE06-D3(BJ)": 1.09, "rev-vdW-DF2": 1.06, "RPBE": 1.29}, {"member": "(0001)-2×2 with metal adatoms, at an adatom and the nearest rest atom (bare Ga and bare Ga)", "note": "Its own record lists a doubt. In its lowest product a bond of the surface's own has opened. Its reaction energy is for the product in which CH(CH₃)₂ goes to the Ga adatom and H to the Ga rest atom, and its other values are for a path on which CH(CH₃)₂ goes to the Ga rest atom and H to the Ga adatom.", "r²SCAN+rVV10": 1.45, "HSE06-D3(BJ)": 1.51, "rev-vdW-DF2": 1.5, "RPBE": 1.9}, {"member": "(10-10), at two bonded surface atoms (bare Ga and bare N)", "r²SCAN+rVV10": 1.18, "HSE06-D3(BJ)": 1.17, "rev-vdW-DF2": 1.16, "RPBE": 1.19, "ωB97M-V": 1.35}], "agreement": {"margin": 0.03, "all methods but RPBE": {"on_each_member's_sign": {"agree": 3, "disagree": 0}, "on_each_pair's_order": {"agree": 3, "disagree": 0}}, "all methods": {"on_each_member's_sign": {"agree": 3, "disagree": 0}, "on_each_pair's_order": {"agree": 2, "disagree": 1}}, "HSE06-D3(BJ) against r²SCAN+rVV10": {"on_each_member's_sign": {"agree": 3, "disagree": 0}, "on_each_pair's_order": {"agree": 3, "disagree": 0}, "mean_difference": 0.01, "mean_absolute_difference_as_percent_of_the_mean_size": 2.4, "mean_absolute_difference_in_changes_between_members_as_percent_of_their_mean_size": 23.5}, "rev-vdW-DF2 against r²SCAN+rVV10": {"on_each_member's_sign": {"agree": 3, "disagree": 0}, "on_each_pair's_order": {"agree": 3, "disagree": 0}, "mean_difference": -0.00667, "mean_absolute_difference_as_percent_of_the_mean_size": 3.2, "mean_absolute_difference_in_changes_between_members_as_percent_of_their_mean_size": 29.4}, "RPBE against r²SCAN+rVV10": {"on_each_member's_sign": {"agree": 3, "disagree": 0}, "on_each_pair's_order": {"agree": 2, "disagree": 1}, "mean_difference": 0.213, "mean_absolute_difference_as_percent_of_the_mean_size": 17.1, "mean_absolute_difference_in_changes_between_members_as_percent_of_their_mean_size": 129.4}}}, {"quantity": "the largest rise on the whole way from the reactants to the products, any desorption included, in eV", "methods_and_checks": ["Plane-wave PAW DFT on slabs in the DFT code, with no zero-point terms. A learned potential proposed the structures, r²SCAN+rVV10 converged them, and any other method is a single point on those. This sort of step missed our check against measurements. Against 3 measured activation energies of hydrides' and HCl's sticking on Si(001) and Ge(001), with zero-point terms added and the lowest of our mechanisms for each, r²SCAN+rVV10 was off by 0.33 eV on average (98% of their mean size), and too low in each. On the same structures the error was 0.26 eV (77%) in HSE06-D3(BJ), 0.21 eV (62%) in rev-vdW-DF2, 0.19 eV (57%) in RPBE. An apparent activation energy of sticking is only a rough measure of the saddle's energy from the gas. RPBE has no dispersion term, so can put a state that dispersion binds, as it does a large adsorbed molecule, far too high. The methods' agreement is therefore also counted without it."], "members": [{"member": "(000-1)-2×2 with metal adatoms, at an adatom and the nearest rest atom (bare Ga and bare N)", "r²SCAN+rVV10": 1.11, "HSE06-D3(BJ)": 1.09, "rev-vdW-DF2": 1.06, "RPBE": 1.48}, {"member": "(0001)-2×2 with metal adatoms, at an adatom and the nearest rest atom (bare Ga and bare Ga)", "note": "Its own record lists a doubt. In its lowest product a bond of the surface's own has opened. Its reaction energy is for the product in which CH(CH₃)₂ goes to the Ga adatom and H to the Ga rest atom, and its other values are for a path on which CH(CH₃)₂ goes to the Ga rest atom and H to the Ga adatom.", "r²SCAN+rVV10": 1.45, "HSE06-D3(BJ)": 1.51, "rev-vdW-DF2": 1.5, "RPBE": 2.22}, {"member": "(10-10), at two bonded surface atoms (bare Ga and bare N)", "r²SCAN+rVV10": 1.18, "HSE06-D3(BJ)": 1.17, "rev-vdW-DF2": 1.16, "RPBE": 1.47, "ωB97M-V": 1.35}], "agreement": {"margin": 0.03, "all methods but RPBE": {"on_each_member's_sign": {"agree": 3, "disagree": 0}, "on_each_pair's_order": {"agree": 3, "disagree": 0}}, "all methods": {"on_each_member's_sign": {"agree": 3, "disagree": 0}, "on_each_pair's_order": {"agree": 2, "disagree": 0, "too_close_to_tell": 1}}, "HSE06-D3(BJ) against r²SCAN+rVV10": {"on_each_member's_sign": {"agree": 3, "disagree": 0}, "on_each_pair's_order": {"agree": 3, "disagree": 0}, "mean_difference": 0.01, "mean_absolute_difference_as_percent_of_the_mean_size": 2.4, "mean_absolute_difference_in_changes_between_members_as_percent_of_their_mean_size": 23.5}, "rev-vdW-DF2 against r²SCAN+rVV10": {"on_each_member's_sign": {"agree": 3, "disagree": 0}, "on_each_pair's_order": {"agree": 3, "disagree": 0}, "mean_difference": -0.00667, "mean_absolute_difference_as_percent_of_the_mean_size": 3.2, "mean_absolute_difference_in_changes_between_members_as_percent_of_their_mean_size": 29.4}, "RPBE against r²SCAN+rVV10": {"on_each_member's_sign": {"agree": 3, "disagree": 0}, "on_each_pair's_order": {"agree": 2, "disagree": 0, "too_close_to_tell": 1}, "mean_difference": 0.477, "mean_absolute_difference_as_percent_of_the_mean_size": 38.2, "mean_absolute_difference_in_changes_between_members_as_percent_of_their_mean_size": 141.2}}}, {"quantity": "the saddle's energy from the gas, in eV", "methods_and_checks": ["Plane-wave PAW DFT on slabs in the DFT code, with no zero-point terms. A learned potential proposed the structures, r²SCAN+rVV10 converged them, and any other method is a single point on those. This sort of step missed our check against measurements. Against 3 measured activation energies of hydrides' and HCl's sticking on Si(001) and Ge(001), with zero-point terms added and the lowest of our mechanisms for each, r²SCAN+rVV10 was off by 0.33 eV on average (98% of their mean size), and too low in each. On the same structures the error was 0.26 eV (77%) in HSE06-D3(BJ), 0.21 eV (62%) in rev-vdW-DF2, 0.19 eV (57%) in RPBE. An apparent activation energy of sticking is only a rough measure of the saddle's energy from the gas. RPBE has no dispersion term, so can put a state that dispersion binds, as it does a large adsorbed molecule, far too high. The methods' agreement is therefore also counted without it."], "members": [{"member": "(000-1)-2×2 with metal adatoms, at an adatom and the nearest rest atom (bare Ga and bare N)", "r²SCAN+rVV10": 0.62, "HSE06-D3(BJ)": 0.55, "rev-vdW-DF2": 0.68, "RPBE": 1.48}, {"member": "(0001)-2×2 with metal adatoms, at an adatom and the nearest rest atom (bare Ga and bare Ga)", "note": "Its own record lists a doubt. In its lowest product a bond of the surface's own has opened. Its reaction energy is for the product in which CH(CH₃)₂ goes to the Ga adatom and H to the Ga rest atom, and its other values are for a path on which CH(CH₃)₂ goes to the Ga rest atom and H to the Ga adatom.", "r²SCAN+rVV10": 1.1, "HSE06-D3(BJ)": 1.07, "rev-vdW-DF2": 1.21, "RPBE": 2.22}, {"member": "(10-10), at two bonded surface atoms (bare Ga and bare N)", "r²SCAN+rVV10": 0.64, "HSE06-D3(BJ)": 0.59, "rev-vdW-DF2": 0.76, "RPBE": 1.47, "ωB97M-V": 0.75}], "agreement": {"margin": 0.03, "all methods but RPBE": {"on_each_member's_sign": {"agree": 3, "disagree": 0}, "on_each_pair's_order": {"agree": 2, "disagree": 0, "too_close_to_tell": 1}}, "all methods": {"on_each_member's_sign": {"agree": 3, "disagree": 0}, "on_each_pair's_order": {"agree": 2, "disagree": 0, "too_close_to_tell": 1}}, "HSE06-D3(BJ) against r²SCAN+rVV10": {"on_each_member's_sign": {"agree": 3, "disagree": 0}, "on_each_pair's_order": {"agree": 2, "disagree": 0, "too_close_to_tell": 1}, "mean_difference": -0.05, "mean_absolute_difference_as_percent_of_the_mean_size": 6.4, "mean_absolute_difference_in_changes_between_members_as_percent_of_their_mean_size": 8.3}, "rev-vdW-DF2 against r²SCAN+rVV10": {"on_each_member's_sign": {"agree": 3, "disagree": 0}, "on_each_pair's_order": {"agree": 2, "disagree": 0, "too_close_to_tell": 1}, "mean_difference": 0.0967, "mean_absolute_difference_as_percent_of_the_mean_size": 12.3, "mean_absolute_difference_in_changes_between_members_as_percent_of_their_mean_size": 12.5}, "RPBE against r²SCAN+rVV10": {"on_each_member's_sign": {"agree": 3, "disagree": 0}, "on_each_pair's_order": {"agree": 2, "disagree": 0, "too_close_to_tell": 1}, "mean_difference": 0.937, "mean_absolute_difference_as_percent_of_the_mean_size": 119.1, "mean_absolute_difference_in_changes_between_members_as_percent_of_their_mean_size": 60.4}}}, {"quantity": "the adsorption energy, in eV", "methods_and_checks": ["Plane-wave PAW DFT on slabs in the DFT code, with no zero-point terms. A learned potential proposed the structures, r²SCAN+rVV10 converged them, and any other method is a single point on those. This sort of step missed our check against measurements. Against 3 measured activation energies of hydrides' and HCl's sticking on Si(001) and Ge(001), with zero-point terms added and the lowest of our mechanisms for each, r²SCAN+rVV10 was off by 0.33 eV on average (98% of their mean size), and too low in each. On the same structures the error was 0.26 eV (77%) in HSE06-D3(BJ), 0.21 eV (62%) in rev-vdW-DF2, 0.19 eV (57%) in RPBE. An apparent activation energy of sticking is only a rough measure of the saddle's energy from the gas. RPBE has no dispersion term, so can put a state that dispersion binds, as it does a large adsorbed molecule, far too high. The methods' agreement is therefore also counted without it."], "members": [{"member": "(000-1)-2×2 with metal adatoms, at an adatom and the nearest rest atom (bare Ga and bare N)", "r²SCAN+rVV10": -0.49, "HSE06-D3(BJ)": -0.54, "rev-vdW-DF2": -0.37, "RPBE": 0.19}, {"member": "(0001)-2×2 with metal adatoms, at an adatom and the nearest rest atom (bare Ga and bare Ga)", "note": "Its own record lists a doubt. In its lowest product a bond of the surface's own has opened. Its reaction energy is for the product in which CH(CH₃)₂ goes to the Ga adatom and H to the Ga rest atom, and its other values are for a path on which CH(CH₃)₂ goes to the Ga rest atom and H to the Ga adatom.", "r²SCAN+rVV10": -0.36, "HSE06-D3(BJ)": -0.44, "rev-vdW-DF2": -0.29, "RPBE": 0.31}, {"member": "(10-10), at two bonded surface atoms (bare Ga and bare N)", "r²SCAN+rVV10": -0.54, "HSE06-D3(BJ)": -0.58, "rev-vdW-DF2": -0.4, "RPBE": 0.29, "ωB97M-V": -0.59}], "agreement": {"margin": 0.03, "all methods but RPBE": {"on_each_member's_sign": {"agree": 3, "disagree": 0}, "on_each_pair's_order": {"agree": 2, "disagree": 0, "too_close_to_tell": 1}}, "all methods": {"on_each_member's_sign": {"agree": 0, "disagree": 3}, "on_each_pair's_order": {"agree": 1, "disagree": 1, "too_close_to_tell": 1}}, "HSE06-D3(BJ) against r²SCAN+rVV10": {"on_each_member's_sign": {"agree": 3, "disagree": 0}, "on_each_pair's_order": {"agree": 3, "disagree": 0}, "mean_difference": -0.0567, "mean_absolute_difference_as_percent_of_the_mean_size": 12.2, "mean_absolute_difference_in_changes_between_members_as_percent_of_their_mean_size": 22.2}, "rev-vdW-DF2 against r²SCAN+rVV10": {"on_each_member's_sign": {"agree": 3, "disagree": 0}, "on_each_pair's_order": {"agree": 2, "disagree": 0, "too_close_to_tell": 1}, "mean_difference": 0.11, "mean_absolute_difference_as_percent_of_the_mean_size": 23.7, "mean_absolute_difference_in_changes_between_members_as_percent_of_their_mean_size": 38.9}, "RPBE against r²SCAN+rVV10": {"on_each_member's_sign": {"agree": 0, "disagree": 3}, "on_each_pair's_order": {"agree": 1, "disagree": 1, "too_close_to_tell": 1}, "mean_difference": 0.727, "mean_absolute_difference_as_percent_of_the_mean_size": 156.8, "mean_absolute_difference_in_changes_between_members_as_percent_of_their_mean_size": 88.9}}}, {"quantity": "the reaction energy, in eV", "methods_and_checks": ["Plane-wave PAW DFT on slabs in the DFT code, with no zero-point terms. A learned potential proposed the structures, r²SCAN+rVV10 converged them, and any other method is a single point on those. This sort of step missed our check against measurements. Against 3 measured activation energies of hydrides' and HCl's sticking on Si(001) and Ge(001), with zero-point terms added and the lowest of our mechanisms for each, r²SCAN+rVV10 was off by 0.33 eV on average (98% of their mean size), and too low in each. On the same structures the error was 0.26 eV (77%) in HSE06-D3(BJ), 0.21 eV (62%) in rev-vdW-DF2, 0.19 eV (57%) in RPBE. An apparent activation energy of sticking is only a rough measure of the saddle's energy from the gas. RPBE has no dispersion term, so can put a state that dispersion binds, as it does a large adsorbed molecule, far too high. The methods' agreement is therefore also counted without it."], "members": [{"member": "(000-1)-2×2 with metal adatoms, at an adatom and the nearest rest atom (bare Ga and bare N)", "r²SCAN+rVV10": -2.58, "HSE06-D3(BJ)": -2.81, "rev-vdW-DF2": -2.37, "RPBE": -1.93}, {"member": "(0001)-2×2 with metal adatoms, at an adatom and the nearest rest atom (bare Ga and bare Ga)", "note": "Its own record lists a doubt. In its lowest product a bond of the surface's own has opened. Its reaction energy is for the product in which CH(CH₃)₂ goes to the Ga adatom and H to the Ga rest atom, and its other values are for a path on which CH(CH₃)₂ goes to the Ga rest atom and H to the Ga adatom.", "r²SCAN+rVV10": -0.64, "HSE06-D3(BJ)": -0.68, "rev-vdW-DF2": -0.47, "RPBE": -0.06}, {"member": "(10-10), at two bonded surface atoms (bare Ga and bare N)", "r²SCAN+rVV10": -1.76, "HSE06-D3(BJ)": -1.87, "rev-vdW-DF2": -1.59, "RPBE": -0.84, "ωB97M-V": -1.87}], "agreement": {"margin": 0.03, "all methods but RPBE": {"on_each_member's_sign": {"agree": 3, "disagree": 0}, "on_each_pair's_order": {"agree": 3, "disagree": 0}}, "all methods": {"on_each_member's_sign": {"agree": 3, "disagree": 0}, "on_each_pair's_order": {"agree": 3, "disagree": 0}}, "HSE06-D3(BJ) against r²SCAN+rVV10": {"on_each_member's_sign": {"agree": 3, "disagree": 0}, "on_each_pair's_order": {"agree": 3, "disagree": 0}, "mean_difference": -0.127, "mean_absolute_difference_as_percent_of_the_mean_size": 7.6, "mean_absolute_difference_in_changes_between_members_as_percent_of_their_mean_size": 9.8}, "rev-vdW-DF2 against r²SCAN+rVV10": {"on_each_member's_sign": {"agree": 3, "disagree": 0}, "on_each_pair's_order": {"agree": 3, "disagree": 0}, "mean_difference": 0.183, "mean_absolute_difference_as_percent_of_the_mean_size": 11.0, "mean_absolute_difference_in_changes_between_members_as_percent_of_their_mean_size": 2.1}, "RPBE against r²SCAN+rVV10": {"on_each_member's_sign": {"agree": 3, "disagree": 0}, "on_each_pair's_order": {"agree": 3, "disagree": 0}, "mean_difference": 0.717, "mean_absolute_difference_as_percent_of_the_mean_size": 43.2, "mean_absolute_difference_in_changes_between_members_as_percent_of_their_mean_size": 17.5}}}]}